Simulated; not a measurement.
{"formula": "CdZnCo2F8", "space_group": "Cmmm", "property": "magnetic ground state among collinear orders", "method": {"name": "r²SCAN+U (U = 2.3 eV on Co)", "program": "dft", "known_error": "On oxides and halides with a U in our tests, it told rightly whether a magnet has a net moment or is an antiferromagnet in 158 of 184, missed measured ordered moments by 0.3 μB on average, and gave an order to 10 of 11 that really have none. Its competing phases and elements may have used any of our builds. Put on one zero, their energies agreed within 0.13 meV per atom in nine of ten, but about one magnetic run in fifty ended in another state."}, "notes": ["The moments are spins alone, and a site's is that within a sphere whose radius is about 0.4 of its atom's shortest bond.", "A label such as F2 counts that element's sites, in the structure's order.", "In our tests on five chlorides and bromides, the gap in r²SCAN with a U was up to 1.5 eV too narrow. We have tested no fluoride, whose gap may be several eV too narrow."], "caution": "Some of these results are doubtful; see the notes after them.", "values": {"magnetic_order": "antiferromagnetic", "kind_of_order_is_decided_in_this_method": true, "net_moment_μB_per_formula_unit": 0.0, "site_moments_μB": {"Co": [2.64, -2.64], "F2": [0.05, -0.05]}, "list_of_orders": [{"order": "the ground state's order (spins opposed in none of the Co–Co pairs at 3.15 Å, all at 3.36 Å and half at 4.80 Å)", "energy_meV_per_magnetic_atom": -3.4}, {"order": "spins opposed in none of the Co–Co pairs at 3.15 Å, all at 3.36 Å and all at 4.80 Å", "energy_meV_per_magnetic_atom": -3.3}, {"order": "spins opposed in all of the Co–Co pairs at 3.15 Å, all at 3.36 Å and half at 4.80 Å", "energy_meV_per_magnetic_atom": -2.9}, {"order": "spins opposed in all of the Co–Co pairs at 3.15 Å, all at 3.36 Å and none at 4.80 Å", "energy_meV_per_magnetic_atom": -2.9}, {"order": "parallel spins", "energy_meV_per_magnetic_atom": 0}]}, "structure": {"cell": {"a": 6.763, "b": 6.813, "c": 6.508}, "sites": [["Cd", "2a", 0, 0, 0], ["Zn", "2d", 0, 0, 0.5], ["Co", "4l", 0, 0.5, 0.258], ["F", "4i", 0, 0.3202, 0], ["F", "4j", 0, 0.3029, 0.5], ["F", "8o", 0.2022, 0, 0.2697]], "relaxed_in": "r²SCAN+U (U = 2.3 eV on Co)", "starting_structure": "a calculated one from the Alexandria database"}, "ground_state": {"method": "r²SCAN+U", "program": "dft", "energy_above_hull_meV_per_atom": 23}, "notes_on_the_results": {"notes": ["By their coarse meshes of k-points, the list's energies can be several meV off.", "Spins are parallel out to 3.15 Å, and opposed in all of the Co–Co pairs at 3.36 Å and in half at 4.80 Å. The spins form (111) layers 2.0 Å apart, two up and two down.", "This is the lowest state found from 13 collinear starts. The list's distances and energies, per Co, are from rougher runs with fewer k-points, on the structure relaxed from parallel spins. With the full k-points, and relaxed only where that promised a gain, this state lies 3.4 meV per Co below parallel spins. Relaxing this order promised next to no gain, so its structure is the one to which the parallel start relaxed. The list leaves out further states, from −2.8 up.", "The electrons with a U may settle in several states, and this is the lowest that a search found in this cell."]}}